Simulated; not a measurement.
{"formula": "FeSb2S4", "space_group": "Pnma", "property": "sound speeds, the Debye temperature, and rough estimates of the thermal conductivity", "method": {"name": "Christoffel's equation for sound, starting from the crystal as relaxed in rev-vdW-DF2", "program": "VASP 6.6.1", "run_in": "rev-vdW-DF2", "by_quantity": ["Debye temperature, longitudinal speed of sound, transverse speed of sound: rev-vdW-DF2, from the elastic constants"], "in_general": "The elastic constants, from strained cells in the ground state's own method, give the speeds and the Debye temperature. Cahill's model gives the conductivity of a glass, and Slack's formula a rough one for the crystal, with no scattering calculated and the anharmonicity guessed from Poisson's ratio. In our test on 51 measured crystals, with r²SCAN's elastic constants, Slack's was typically off by a factor of 2.6, either way. The ground state's own program gives the stresses. Our own scripts fit the elastic constants to them, and apply the published formulas."}, "structure": {"cell": {"a": 11.199, "b": 3.63, "c": 13.596}, "sites": [["Fe", "4c", 0.1688, 0.25, 0.1585], ["Sb", "4c", 0.0317, 0.25, 0.6102], ["Sb", "4c", 0.3508, 0.25, 0.4183], ["S", "4c", 0.0964, 0.25, 0.3091], ["S", "4c", 0.2156, 0.25, 0.7164], ["S", "4c", 0.2681, 0.25, 0.0133], ["S", "4c", 0.4391, 0.25, 0.5975]], "relaxed_in": "rev-vdW-DF2", "starting_structure": "a measured one from the Crystallography Open Database"}, "values": {"longitudinal_sound_speed_of_a_polycrystal_in_km/s": 4.32, "shear_sound_speed_of_a_polycrystal_in_km/s": 2.43, "Debye_mean_of_the_sound_speeds_in_km/s": 2.68, "highest_sound_speed_in_any_direction_in_km/s": 5.2, "lowest_sound_speed_in_any_direction_in_km/s": 2.08, "acoustic_impedance_of_a_polycrystal_in_MRayl": 22.2, "Debye_temperature_from_the_elastic_constants_in_K": 295, "least_lattice_thermal_conductivity_at_300_K_by_Cahill's_model_in_W/(m_K)": 0.66, "lattice_thermal_conductivity_at_300_K_by_Slack's_formula_in_W/(m_K)": 1.9}, "notes_on_the_results": {"notes": ["Sound, from the elastic constants by VASP's rev-vdW-DF2: in a polycrystal 4.32 km/s lengthwise and 2.43 in shear, from a bulk modulus of 55.4 GPa, a shear modulus of 30.3 GPa and a density of 5.14 g/cm³. Its acoustic impedance is 22.2 MRayl.", "The three waves' speeds in km/s are 3.98, 2.60 and 2.25 along a; 5.20, 2.63 and 2.60 along b; 3.76, 2.63 and 2.25 along c. Over all directions they range from 2.08 to 5.20.", "Debye temperature: 295 K, from a mean speed of 2.68 km/s, which is over the single crystal's directions and weights the slowest waves most.", "Cahill's model gives 0.66 W/(m K) at 300 K for the conductivity that its lattice would have as a glass, which is roughly the least that it could have.", "Slack's formula gives 1.9 W/(m K) at 300 K, for 28 atoms in the primitive cell and a Grüneisen parameter of 1.59, which is only guessed from Poisson's ratio, 0.27. No scattering of phonons was calculated."]}, "run_times": {"this_calculation": ["The learned potential PET-OMat, finite-difference Hessian to precondition DFT's relaxation, 7 runs (28 atoms): 13 to 15 s each on 4 vCPUs (AMD EPYC), summing to 99 s.", "VASP, rev-vdW-DF2 relaxation in a fixed cell for the elastic constants, 7 runs (28 atoms, 480 k-points): from 88 min (2 steps) to 4.6 h (4 steps) on 32 vCPUs, summing to 23 h.", "VASP, rev-vdW-DF2 single point for the elastic constants (28 atoms, 480 k-points): 82 min on 32 vCPUs (AMD EPYC).", "Together these used 784 vCPU-hours."]}}